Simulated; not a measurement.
{"formula": "WMoTe4", "space_group": "Cmm2", "property": "second-order optical susceptibility", "method": {"name": "r²SCAN perturbation theory to third order, for the electrons at low frequency with the ions held, on the structure from r²SCAN+rVV10", "program": "The DFT code, with our own scripts for the figures over directions", "known_error": "In our tests on CdTe, ZnGeP₂, GaAs and ZnO, whose gaps in r²SCAN are under 1.5 eV, the largest entries were 1.2, 1.2, 1.35 and 3.2 times those measured with infrared light (ZnO's by Zu et al., arXiv:2304.14532), and a smaller entry was far rougher."}, "notes": ["The response has local fields but no excitons, and keeps r²SCAN's own gap, which is about 1.1 eV on its k-mesh, though a mesh can miss the band edges.", "d is half of χ⁽²⁾, in Voigt's notation with x, y and z along a, b and c. Symmetry, and Kleinman's at low frequency, gives the entries that aren't listed, and all change sign in the inverted crystal.", "A powder's d is Kurtz and Perry's root mean square over orientations, which ignores phase matching. The largest d is a size, without its sign.", "The values leave out spin–orbit coupling.", "The remaining notes are on the crystal's structure and ground state.", "Without spin–orbit coupling, a narrow gap in r²SCAN+rVV10 of a compound of Sb, Te, Hg or Tl can be too wide as well as too narrow.", "With spin–orbit coupling a gap in r²SCAN+rVV10 is usually too narrow, so it needn't be nearer the real one than the gap without."], "caution": "The crystal's structure or ground state is in some doubt; see the notes after the results.", "structure": {"cell": {"a": 3.553, "b": 14.522, "c": 6.121}, "sites": [["W", "2a", 0, 0, 0], ["Mo", "2b", 0, 0.5, 0.4983], ["Te", "4e", 0, 0.1238, 0.3332], ["Te", "4e", 0, 0.3766, 0.8327]], "relaxed_in": "r²SCAN+rVV10", "starting_structure": "a calculated one from the Open Quantum Materials Database"}, "values": {"powder_d_pm_per_V": 6.34, "largest_d_with_pump_and_harmonic_polarised_alike_pm_per_V": 9.73, "light_polarised_for_that_d": "at θ = 43° from z and φ = 90° from x", "d_pm_per_V": {"d33": -7.39, "d32": -6.7, "d31": 6.2}, "refractive_indices_for_light_polarised": {"along a": 4.231, "along b": 2.732, "along c": 4.197}, "miller_ratio_pm_per_V": 0.003}, "ground_state": {"method": "r²SCAN+rVV10", "program": "dft", "energy_above_hull_meV_per_atom": 25, "magnetic_order": "none"}, "notes_on_the_results": {"notes": ["Miller's ratio is the powder's d over the cube of the mean linear susceptibility. The run bounds its own numerical error at 0.14 pm/V in an entry of d.", "The remaining notes are on the crystal's structure and ground state.", "In a separate calculation of its elastic constants at 0 K, a strain lowered the structure's energy, so it came out mechanically unstable. These values are for it undistorted.", "Another structure of this formula, one from Alexandria in space group Cm, lies 16 meV per atom below the crystal."]}, "run_times": {"this_property": ["r²SCAN DFPT Raman tensors and χ⁽²⁾ with their ground state (6 atoms, 196 k-points, 1,008-point k-mesh for the density and further k-points of its own for the field's response): 3.4 min on 16 vCPUs (AMD EPYC)."]}}